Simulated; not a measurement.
{"formula": "In2GaSn", "space_group": "Fm-3m", "property": "Mössbauer parameters", "of": {"nucleus": "119Sn"}, "method": {"name": "r²SCAN", "program": "dft", "known_error": "In our tests its isomer shifts missed 27 measured ones by 0.12 mm/s on average, and its splittings were typically a quarter off, and too large for tin(II)."}, "notes": ["The parameters are for atoms at rest. Velocities are for the γ ray of 23.87 keV.", "The isomer shift is against CaSnO₃ or SnO₂, from the density at the nucleus by a straight line that is fitted to the measured shifts of 27 sites. How well it ranks similar crystals hasn't been tested.", "The values leave out spin–orbit coupling.", "The remaining notes are on the crystal's structure and ground state.", "r²SCAN puts grey tin, the reference for Sn, about 0.1 eV per atom too far below white tin, the metal (against the real difference in Mehl et al., arXiv:2010.07168). So a metal's formation energy can be about 0.1 eV too high for each Sn atom, as our fit to measured intermetallics also finds, with a wide scatter. That changes its energy above the hull only where elemental Sn is a competing phase."], "structure": {"cell": {"a": 7.368}, "sites": [["In", "8c", 0.25, 0.25, 0.25], ["Ga", "4a", 0, 0, 0], ["Sn", "4b", 0.5, 0.5, 0.5]], "relaxed_in": "r²SCAN", "starting_structure": "a calculated one from the Alexandria database"}, "values": {"sites": {"Sn": {"isomer_shift_mm_per_s": 2.77, "quadrupole_splitting_mm_per_s": 0}}}, "ground_state": {"method": "r²SCAN", "program": "dft", "energy_above_hull_meV_per_atom": 137, "magnetic_order": "none"}, "notes_on_the_results": {"notes": ["By Löwdin's projections, Sn's valence shell holds 1.53 s and 2.31 p electrons. These counts move charge from anions to cations, so they compare only between sites with like neighbours, and to about 0.03 electron. In a few test crystals an s electron was worth about +3.6 mm/s of shift, and a p electron −0.4."]}, "run_times": {"this_property": ["r²SCAN single point with electric field gradients, 2 runs (4 atoms): 23 s (16×16×16 k-mesh) and 28 s (22×22×22 k-mesh) on 4 vCPUs (Intel Xeon).", "r²SCAN single point (4 atoms, 13×13×13 k-mesh): 12 s on 4 vCPUs (Intel Xeon).", "Together these used 4.2 vCPU-minutes."]}}